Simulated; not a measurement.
{"formula": "InP", "space_group": "F-43m", "property": "a dopant's or impurity's charge states, levels and formation energy", "of": {"defect": "Co on In's site"}, "series": ["Guests on In's site in InP (F-43m)", "Co on In's site in different crystals"], "results": {"r²SCAN+rVV10": {"method": {"name": "r²SCAN+rVV10 supercell at one k-point, searched from several starting structures in PBEsol, corrected for its size, and set against HSE06's band edges, with the energies of the states that are stable or nearly so from a larger supercell of 128 atoms at four k-points", "program": "VASP 6.6.1 for the supercells and the alignment of the band edges, and our DFT code for the host's permittivities, gap in HSE06 and competing phases, with our own scripts for the search, the relaxations and the size correction", "known_error": "As it's run here, against 45 measured levels of 3d metals on a site (19 in Si or Ge), this method was 0.21 eV off on average, or 17% of the gap (101% at worst), and mostly too high, where guessing mid-gap is 24% off. Any that it didn't find in the gap (8) count as at its edge. That missed our pass mark, since it often mistook the change from one guest to another. As it's run here, 30 levels of 3d metals were 0.19 eV from measured ones on average, or 22% of their mean depth, and mostly too high. Any that it didn't find in the gap (1) count as at its edge. The tests of the method as it's run here weren't blind: the calculation, and our rules for which values count, were refined after results on those cases had been seen, though nothing was fitted to them. With earlier builds and no larger supercell, a blind test passed our mark on 28 levels of Ti to Cu, nearly all in tetrahedral semiconductors, whose depths were 0.18 eV from measured ones on average (21% of the mean depth), though both in gaps of over 3.5 eV were 0.8 eV too high. Formation energies were checked only for 8 interstitial 3d metals in Si, and were 0.43 eV (16%) from measured ones on average, and mostly too low.", "formation_energies": "They are VASP's, all lowered by 0.01 eV, which is our DFT code's difference from it on single points at a charge of −1, each with its own elements. That is because VASP's PAW files here are lighter."}, "values": {"host_band_gap_in_HSE06_eV": 1.42, "stable_charges": [2, 0, -1], "further_charges_may_be_stable": true, "transition_levels": [{"charges": "+2/0", "above_valence_band_eV": 0.01, "below_conduction_band_eV": 1.4}, {"charges": "0/-1", "above_valence_band_eV": 0.19, "below_conduction_band_eV": 1.22}], "formation_energy_with_fermi_level_at_valence_band_top_eV": {"+2": 2.23, "0": 2.26, "-1": 2.45, "-2": 4.28}, "formation_energy_with_fermi_level_in_mid_gap_eV": 1.74, "growth_for_these_energies": {"favours_the_defect": "most", "chemical_potentials_from_elements_at_0_K_eV": {"Co": -0.38, "In": 0.0}, "in_equilibrium_with": ["solid CoP from the Materials Project"]}, "unpaired_electrons": {"+2": 0, "0": 2, "-1": 3}}, "bader_charges": {"method": "Bader's partition of r²SCAN+rVV10's density in our DFT code, on VASP's structures and spins, in units of e. They are usually much smaller than formal charges.", "by_the_cell's_charge": {"+2": {"guest": 0.37, "atom_that_it_replaces": 0.97, "nearest_neighbours": [{"element": "P", "count": 4, "mean_charge": -0.69, "in_the_perfect_crystal": -0.97}]}, "0": {"guest": 0.62, "atom_that_it_replaces": 0.97, "nearest_neighbours": [{"element": "P", "count": 4, "mean_charge": -0.87, "in_the_perfect_crystal": -0.97}]}, "−1": {"guest": 0.65, "atom_that_it_replaces": 0.97, "nearest_neighbours": [{"element": "P", "count": 4, "mean_charge": -0.92, "in_the_perfect_crystal": -0.97}]}}}, "second_code": {"method": "Our DFT code repeated the stable states in r²SCAN+rVV10 as single points on VASP's structures and spins, with its own PAW files and its own energies of the elements. It then searched each for a lower electronic state, with the spin free and the atoms held. The structures, the band edges, any change in a larger supercell and any hydrogen-like estimate are taken from the first calculation, so those aren't checked.", "levels_above_valence_band": {"(+2/0)": {"VASP_eV": 0.01, "dft_eV": 0.0, "difference_as_percent_of_the_gap": -0.8}, "(0/−1)": {"VASP_eV": 0.19, "dft_eV": 0.19, "difference_as_percent_of_the_gap": -0.5}}, "formation_energy_from_the_elements_in_mid_gap": {"VASP_eV": 1.38, "dft_eV": 1.36, "difference_as_percent": -0.8}, "search_by_charge": {"+2": "It found no state more than 0.05 eV lower.", "0": "It found no state more than 0.05 eV lower.", "−1": "It found no state more than 0.05 eV lower."}}}, "HSE06": {"method": {"name": "HSE06 supercell at one k-point, with the atoms relaxed from where r²SCAN+rVV10 left them after a search in PBEsol, and corrected for its size, with r²SCAN+rVV10's changes of energy in a larger supercell of 128 atoms at four k-points", "program": "Our DFT code, after the semilocal runs in VASP 6.6.1, with our own scripts for the search, the relaxations and the size correction", "known_error": "As it's run here, against 45 measured levels of 3d metals on a site (19 in Si or Ge), this method was 0.18 eV off on average, or 16% of the gap (101% at worst), where guessing mid-gap is 24% off. Any that it didn't find in the gap (7) count as at its edge. That missed our pass mark, since it often mistook the change from one guest to another. As it's run here, 30 levels of 3d metals were 0.18 eV from measured ones on average, or 21% of their mean depth. Any that it didn't find in the gap (5) count as at its edge. The tests of the method as it's run here weren't blind: the calculation, and our rules for which values count, were refined after results on those cases had been seen, though nothing was fitted to them."}, "values": {"host_band_gap_eV": 1.41, "stable_charges": [0, -1], "transition_levels": [{"charges": "0/-1", "above_valence_band_eV": 0.15, "below_conduction_band_eV": 1.26, "doubt": "Its hole may be widely spread, which in so small a cell makes it too deep"}]}}, "DD-RSH-CAM": {"method": {"name": "DD-RSH-CAM supercell at one k-point, with the atoms relaxed from where r²SCAN+rVV10 left them after a search in PBEsol, and corrected for its size, with r²SCAN+rVV10's changes of energy in a larger supercell of 128 atoms at four k-points", "program": "Our DFT code, after the semilocal runs in VASP 6.6.1, with our own scripts for the search, the relaxations and the size correction", "known_error": "As it's run here, against 42 measured levels of 3d metals on a site (19 in Si or Ge), this method was 0.23 eV off on average, or 19% of the gap (89% at worst), where guessing mid-gap is 24% off. Any that it didn't find in the gap (7) count as at its edge. That missed our pass mark, since it often mistook the change from one guest to another. It gave no value for 3 more. As it's run here, 27 levels of 3d metals were 0.44 eV from measured ones on average, or 51% of their mean depth. We count that as a miss. Any that it didn't find in the gap (7) count as at its edge. It gave no value for 3 more, which may be the harder ones. The tests of the method as it's run here weren't blind: the calculation, and our rules for which values count, were refined after results on those cases had been seen, though nothing was fitted to them."}, "values": {"host_band_gap_eV": 1.45, "stable_charges": [0, -1], "further_charges_may_be_stable": true, "transition_levels": [{"charges": "0/-1", "above_valence_band_eV": null, "below_conduction_band_eV": null}]}}}, "agreement": "The functionals r²SCAN+rVV10, HSE06 and DD-RSH-CAM agree that this defect can turn negative (an acceptor level), but not on whether it can also turn positive (a donor level): in r²SCAN+rVV10 it is stable at a charge of +2, 0 and −1; in HSE06 and DD-RSH-CAM at 0 and −1. A level counts here however deep it is, and needn't dope the crystal. Further charges may be stable in r²SCAN+rVV10 and DD-RSH-CAM. The one level that can be compared is (0/−1): r²SCAN+rVV10 and HSE06 put it 13% and 11% of the way up their gaps, and differ by 2% of the gap. Levels that aren't settled in DD-RSH-CAM are left out of this comparison, and may differ more. These results aren't independent: the hybrids start from r²SCAN+rVV10's structures and spins, or from each other's, and try no other charge, and r²SCAN+rVV10 takes HSE06's band edges.", "formation_energy_from_the_elements_in_mid_gap": {"about": "The guest comes from its element at 0 K, and any atom that it replaces returns to its own, so no compound limits their chemical potentials. The Fermi level is in the middle of HSE06's gap, and each method has its own lowest charge there. The elements have r²SCAN's structures and magnetic orders in each method, but for weak moments and moves worth under 0.05 eV, and any change that r²SCAN found in a larger supercell is added in each. Unless it's noted otherwise, the r²SCAN and rev-vdW-DF2 values are VASP's, shifted by our DFT code's difference from it on single points in r²SCAN. The HSE06 value comes from the same code and supercells as its levels, with no dispersion forces. The rev-vdW-DF2 value comes from single points in VASP on r²SCAN's structures and spins, at each charge within 0.5 eV of the lowest in r²SCAN. HSE06's and rev-vdW-DF2's formation energies haven't been checked against measurements. HSE06's value rests on elemental Co, and a hybrid is poorly suited to a magnetic metal.", "r²SCAN+rVV10": {"program": "VASP, shifted towards our DFT code", "charge": -1, "energy_eV": 1.36}, "HSE06": {"program": "our DFT code", "charge": -1, "energy_eV": 0.51, "by_charge_with_fermi_level_at_valence_band_top_eV": {"0": 1.07, "−1": 1.22}}, "rev-vdW-DF2": {"program": "VASP, shifted towards our DFT code", "charge": -1, "energy_eV": 1.32}, "agreement": {"on_the_sign": "they agree", "spread_eV": 0.85, "spread_as_percent_of_the_mean_size": 80}}, "explaining_quantities": {"about": "These are for the first supercell, and the charges that came out stable, except those whose energy is only an estimate. Each functional relaxes from the last one's structure, and stops once it's predicted to gain under 8 meV more (16 in r²SCAN, after its first step), so distances may be a few hundredths of an Å off its own minimum, or still the last one's. One k-point can split bonds that should be equal, by as much as 6% for a soft centre in a narrow gap, and so a splitting of that size doesn't show a real distortion. A guest's move off its site may be false too. Orbitals are Kohn–Sham ones at the supercell's one k-point, which misses the band edges, and count from that functional's own valence-band top with no correction for the cell's charge, so they aren't transition levels. The nearest atoms needn't all be bonded.", "host_band_edges_on_r²SCAN+rVV10's_structure_with_the_mean_potentials_aligned": {"r²SCAN+rVV10": {"valence_band_top_eV": 0.0, "conduction_band_bottom_eV": 1.06}, "HSE06": {"valence_band_top_eV": -0.24, "conduction_band_bottom_eV": 1.18}}, "host_static_permittivity_in_r²SCAN_principal_values": [12.5, 12.5, 12.5], "r²SCAN+rVV10": {"moments_and_shares": "within VASP's atomic spheres", "nearest_atoms_of_the_replaced_atom_Å": {"P": [2.54, 2.55, 2.55, 2.55]}, "by_charge": {"+2": {"nearest_atoms_Å": {"P": [2.18, 2.19, 2.2, 2.2]}, "guest_off_its_site_Å": 0.07, "largest_move_of_a_host_atom_Å": 0.41, "the_cell's_moment_μB": 0, "highest_filled_orbital": {"eV": -0.29, "percent_on_the_guest": 13}, "lowest_empty_orbital": {"eV": 0.05, "percent_on_the_guest": 50}}, "0": {"nearest_atoms_Å": {"P": [2.31, 2.31, 2.31, 2.31]}, "guest_off_its_site_Å": 0.03, "largest_move_of_a_host_atom_Å": 0.26, "the_cell's_moment_μB": 2, "moment_on_the_guest_μB": 2.01, "highest_filled_orbital": {"eV": -0.17, "percent_on_the_guest": 10}, "lowest_empty_orbital": {"eV": 0.21, "percent_on_the_guest": 17}}, "-1": {"nearest_atoms_Å": {"P": [2.33, 2.33, 2.34, 2.34]}, "guest_off_its_site_Å": 0.05, "largest_move_of_a_host_atom_Å": 0.24, "the_cell's_moment_μB": 3, "moment_on_the_guest_μB": 2.23, "highest_filled_orbital": {"eV": 0.13, "percent_on_the_guest": 14}, "lowest_empty_orbital": {"eV": 1.36, "percent_on_the_guest": 73}}}}, "HSE06": {"moments_and_shares": "Hirshfeld's and Voronoi's, in our DFT code", "nearest_atoms_of_the_replaced_atom_Å": {"P": [2.54, 2.55, 2.55, 2.55]}, "by_charge": {"0": {"nearest_atoms_Å": {"P": [2.38, 2.38, 2.39, 2.39]}, "guest_off_its_site_Å": 0.03, "largest_move_of_a_host_atom_Å": 0.18, "the_cell's_moment_μB": 2, "moment_on_the_guest_μB": 2.48, "highest_filled_orbital": {"eV": -0.19, "percent_on_the_guest": 2}, "lowest_empty_orbital": {"eV": 0.25, "percent_on_the_guest": 4}}, "-1": {"nearest_atoms_Å": {"P": [2.4, 2.4, 2.4, 2.4]}, "guest_off_its_site_Å": 0.04, "largest_move_of_a_host_atom_Å": 0.17, "the_cell's_moment_μB": 3, "moment_on_the_guest_μB": 2.55, "highest_filled_orbital": {"eV": 0.0, "percent_on_the_guest": 4}, "lowest_empty_orbital": {"eV": 2.34, "percent_on_the_guest": 38}}}}, "DD-RSH-CAM": {"moments_and_shares": "Hirshfeld's and Voronoi's, in our DFT code", "nearest_atoms_of_the_replaced_atom_Å": {"P": [2.54, 2.55, 2.55, 2.55]}, "by_charge": {"-1": {"is_settled": false, "nearest_atoms_Å": {"P": [2.44, 2.44, 2.44, 2.44]}, "guest_off_its_site_Å": 0.04, "largest_move_of_a_host_atom_Å": 0.13, "the_cell's_moment_μB": 3, "moment_on_the_guest_μB": 2.8, "highest_filled_orbital": {"eV": -0.04, "percent_on_the_guest": 2}, "lowest_empty_orbital": {"eV": 2.69, "percent_on_the_guest": 3}}}}}, "structure": {"host": {"relaxed_in": "r²SCAN+rVV10", "relaxed_by": "our DFT code", "cell": {"a": 5.886}, "sites": [["In", "4a", 0, 0, 0], ["P", "4c", 0.25, 0.25, 0.25]], "starting_structure": "a measured one from the Crystallography Open Database"}, "defect_in_r²SCAN+rVV10": {"supercell_vectors_Å": [[-8.829, 0.0, 8.829], [0.0, 8.829, 8.829], [-8.829, 8.829, 0.0]], "the_16_nearest_atoms_from_the_guest_by_charge_Å": {"+2": [["P", -1.23, 1.32, -1.23], ["P", 1.23, 1.33, 1.23], ["P", 1.3, -1.2, -1.31], ["P", -1.31, -1.2, 1.3], ["In", 2.91, -2.83, 0.02], ["In", 0.01, -2.84, 2.92], ["In", -0.02, -2.84, -2.93], ["In", -2.93, -2.84, -0.03], ["In", 2.9, 0.06, 2.9], ["In", -2.91, 0.06, -2.91], ["In", -2.94, 0.1, 2.93], ["In", 2.93, 0.1, -2.94], ["In", -0.04, 2.98, 2.91], ["In", 2.91, 2.98, -0.05], ["In", 0.03, 2.98, -2.91], ["In", -2.91, 2.98, 0.04]], "0": [["P", 1.32, -1.34, -1.33], ["P", -1.33, -1.34, 1.32], ["P", 1.32, 1.36, 1.32], ["P", -1.32, 1.36, -1.33], ["In", 2.9, -2.88, -0.02], ["In", -2.89, 0.04, 2.88], ["In", 2.88, 0.04, -2.9], ["In", 2.89, 0.08, 2.89], ["In", -0.02, -2.88, 2.9], ["In", -2.91, -2.88, 0.0], ["In", 0.0, -2.88, -2.91], ["In", -2.9, 0.08, -2.9], ["In", 2.89, 2.95, 0.02], ["In", -2.89, 2.95, -0.03], ["In", 0.02, 2.95, 2.89], ["In", -0.03, 2.95, -2.9]], "-1": [["P", -1.33, 1.38, -1.33], ["P", 1.33, 1.39, 1.33], ["P", 1.36, -1.32, -1.37], ["P", -1.37, -1.32, 1.36], ["In", 2.9, -2.86, -0.04], ["In", -0.04, -2.86, 2.9], ["In", 0.03, -2.86, -2.91], ["In", -2.91, -2.86, 0.03], ["In", 2.89, 0.09, 2.89], ["In", -2.89, 0.09, -2.89], ["In", -2.91, 0.02, 2.9], ["In", 2.9, 0.02, -2.91], ["In", 0.02, 2.94, 2.88], ["In", 2.89, 2.94, 0.02], ["In", -2.89, 2.94, -0.03], ["In", -0.03, 2.94, -2.89]]}}}, "notes": {"on all the methods": ["Charges from +2 to −4 were calculated, in a supercell of 54 atoms whose images lie 12.5 Å apart. There, at one mean-value k-point, away from Γ, VASP relaxed 64 defect structures with PBEsol, and then, with r²SCAN+rVV10, the best at each charge that the defect held. A relaxation stops, often at its first step in the second functional, once it is predicted to gain under 4 meV more in the first or 8 meV in the second (16 after its first step), and that gain is counted. One that runs out of steps may have up to 50 meV left. The size correction (after Kumagai and Oba) uses a static permittivity of 12.5. Of the structures in PBEsol, 28 began from random distortions, at charges of +2, +1, 0, −1 and −2. Where PBEsol left other forms near the best there, the lowest few were relaxed in r²SCAN+rVV10 too. That stage found no clearly lower state that is counted.", "An electron that might trap itself beside it wasn't sought.", "Only the nearest neighbours are listed, so longer bonds may be left out.", "Every value leaves out spin–orbit coupling, which in r²SCAN+rVV10 narrows the host's gap by 0.03 eV (3%).", "The host was relaxed with its symmetry kept. On a coarser k-mesh that both codes took, VASP's gap with the supercell's PAW files differs from our DFT code's in HSE06 by −0.004 eV (−0.2%), and in DD-RSH-CAM by −0.016 eV (−1.1%).", "DD-RSH-CAM's share of exact exchange comes from the electronic permittivity in r²SCAN, and wasn't made self-consistent. Fitted to the screening in the random-phase approximation on r²SCAN's bands, its inverse range is 1.20 Å⁻¹.", "The search can still miss a lower structure. In 91 settled defects of a random sample, twelve further random starting structures at each charge that they held lowered the least energy at some Fermi level by over 0.1 eV in 11, in r²SCAN's first supercell. The median of those falls was 0.4 eV (17% of the gap), and the largest 1.9 eV. Counting unstable charges too, 27 of 424 states fell by over 0.1 eV. This record's values include no such further random structures.", "To scale any error here, 0.1 eV is 7.1% of this crystal's gap in HSE06. The tests and other runs of ours that the methods' notes cite mostly used earlier builds of the programs."], "on r²SCAN+rVV10": ["Aligned by the mean electrostatic potential, HSE06's valence-band top lies 0.24 eV below r²SCAN+rVV10's, and its conduction-band bottom 0.12 eV above r²SCAN+rVV10's, whose gap is 1.06 eV with the supercell's settings. Unless it is said below, a deep level stays put while those edges move, so its depth changes by that edge's shift.", "With r²SCAN+rVV10, VASP also relaxed the states that are stable or nearly so in a larger supercell, of 128 atoms whose images lie 16.6 Å apart, and corrected them likewise. That changed their energies by −0.18 eV at +2, −0.01 eV at +1, +0.04 eV at 0, −0.02 eV at −1 and +0.11 eV at −2. In that cell they and the perfect crystal were last relaxed with four k-points in place of one, which by itself changed their energies by up to 0.07 eV, except that a state with a trapped or a widely spread carrier kept one, and takes that change from a state without it. The results include those changes, while the structures and the relaxation that follows a capture are the first cell's. Any other charge takes the change of the nearest one that was repeated. Counting from the valence-band top, the first cell alone gave (0/−1) at 0.26 eV. A still larger cell might move (+2/0) by up to as much again, either way.", "The level (+2/0) takes more than one electron at once, and there the charge +1 lies at most 0.01 eV higher (which is what a free hole adds to the charge of 0), so the size of any negative U isn't known. At a charge of 0 the hole has a wide orbital made of the band's own states, so that hole's energy is counted from the valence-band top, and moves with it from r²SCAN to HSE06.", "At a charge of 0, with two unpaired electrons and 87% of the atoms' spin on one Co, it has 4 P at 2.31 Å, where In had 4 P at 2.55 Å. At a charge of −1, with three unpaired electrons and 87% of the atoms' spin on one Co, it has 4 P at 2.33 Å, where In had 4 P at 2.55 Å. At a charge of +2, it has 4 P at 2.19 Å, where In had 4 P at 2.55 Å.", "The following capture's numbers are only for information, and aren't settled, since a carrier has a wide orbital, which so small a cell confines. At a charge of 0 the defect can capture an electron from the conduction-band bottom, which frees 1.22 eV. The atoms then move, by 1.1 amu^½ Å in mass-weighted distance, and give 0.09 eV to phonons, so the emission peaks at 1.13 eV. Of that relaxation, 0.04 eV is the correction for the cell's size, mostly for the ions' polarisation beyond it. The motion and its forces are only those within the cell. They relax too little within the cell for the phonons' energy to be told from noise, but by a classical estimate the band is 0.16 eV wide at half its height at 300 K. As it came, that energy is 33 meV, for a Huang–Rhys factor of 2.7, which is only for information. The two states' parabolas cross 3.6 eV up, which is the classical barrier to capture without light. Any error in HSE06's gap passes into these energies.", "Where Co has a partly filled d or f shell, its levels are less sure, since r²SCAN misplaces such a shell. That near the valence-band top, and at so high a charge, (+2/0) may not lie in the gap at all, given the error of the correction for the cell's size.", "These further numbers aren't settled. A state at a charge of +1 isn't counted, since a carrier is too loosely held for this method to be trusted on its energy. If it is counted, then by r²SCAN+rVV10's own states, at +2, +1, 0, −1, −2, −3 and −4, (+1/0) lies 0.04 eV above the valence-band top. A carrier in a wide orbital is counted from its band edge there, and moves with it from r²SCAN to HSE06. The energy of so spread a hole depends on the cell. At its one k-point, the perfect crystal's highest filled level lies 0.09 eV below the valence-band top.", "The charge +1 came out stable among r²SCAN's own states, so the level that skips it may be false.", "With the Fermi level at the valence-band top, the formation energy is 6.84 eV at a charge of −3 and 9.61 eV at −4. By these runs those charges are never stable, and in a larger cell the defect may not keep them.", "The chemical potentials rest on energies at 0 K in r²SCAN+rVV10, by our DFT code, of the elements, the host and any competing phases, each relaxed within its symmetry and searched for lower magnetic states in small cells. Those phases were picked from lists of known and predicted crystals by earlier calculations and learned potentials' estimates, so one may have been missed. Unmeasured cells that seem to be only the host with a little of the guest weren't counted.", "The formation energy depends only on the difference between the two chemical potentials, and other pairs may give the same."], "on HSE06": ["Our DFT code then relaxed the perfect cell and seven of the defect's structures in HSE06, on the same lattice but without dispersion forces. The perfect cell's atoms hardly moved. The valence-band top is the perfect cell's highest level, moved by HSE06's step from its k-point to the true top, and the gap of 1.4 eV is HSE06's by our DFT code.", "A carrier is widely spread in the hybrid. In so small a cell such a hole's exchange with itself and the size correction tend to make its level too deep, and it may really be shallow.", "At each structure's end our DFT code searched for a lower electronic state, with the net spin free. The atoms were held in that search, so it can miss a state that is lower only once they have moved. At a charge of +2 the state that counts is that search's, with opposed moments and no net spin, and lies 0.64 eV below the state with no net spin from which the search began, which is part of its gain on relaxing.", "With r²SCAN+rVV10, VASP also relaxed the states that are stable or nearly so in a larger supercell, of 128 atoms whose images lie 16.6 Å apart, and corrected them likewise. That changed their energies by −0.18 eV at +2, −0.01 eV at +1, +0.04 eV at 0, −0.02 eV at −1 and +0.11 eV at −2. In that cell they and the perfect crystal were last relaxed with four k-points in place of one, which by itself changed their energies by up to 0.07 eV, except that a state with a trapped or a widely spread carrier kept one, and takes that change from a state without it. HSE06 wasn't run in that cell, and its energies at those charges are given the same changes. A still larger cell might move a level by up to as much again, either way. Any other charge takes the change of the nearest one that was repeated.", "As the Fermi level rises through the gap, the defect's charge goes from 0 to −1. (0/−1) lies 0.15 eV above the valence-band top and 1.26 eV below the conduction-band bottom. No positive state was found to be stable in the gap (though the crossing (+2/0) lies only 0.35 eV inside the valence band).", "Counting from the valence-band top, the study from r²SCAN+rVV10's energies, in the same gap, has (+2/0) at 0.01 eV; (0/−1) at 0.19 eV.", "At a charge of 0, with two unpaired electrons and 79% of the atoms' spin on one Co, it has 4 P at 2.39 Å, where In had 4 P at 2.55 Å. At a charge of −1, with three unpaired electrons and 85% of the atoms' spin on one Co, it has 4 P at 2.40 Å, where In had 4 P at 2.55 Å.", "The defect's own relaxation in HSE06 gained 0.66 eV at +2, 0.10 eV at 0, 0.06 eV at −1, 0.05 eV at −2, 0.04 eV at −3 and 0.01 eV at −4. At a charge of 0 a carrier has a wide orbital, which in so small a cell gains up to 0.10 eV too much by exchange with itself, so it may be bound that much less.", "The following capture's numbers are only for information, and aren't settled, since a carrier has a wide orbital, which so small a cell confines. At a charge of 0 the defect can capture an electron from the conduction-band bottom, which frees 1.26 eV. The atoms then move, by 0.7 amu^½ Å in mass-weighted distance, and give 0.06 eV to phonons, so the emission peaks at 1.21 eV. Of that relaxation, 0.04 eV is the correction for the cell's size, mostly for the ions' polarisation beyond it. The motion and its forces are only those within the cell. They relax too little within the cell for the phonons' energy to be told from noise, but by a classical estimate the band is 0.13 eV wide at half its height at 300 K. As it came, that energy is 32 meV, for a Huang–Rhys factor of 1.8, which is only for information. The two states' parabolas cross 6.3 eV up, which is the classical barrier to capture without light. Any error in HSE06's gap passes into these energies.", "Where Co has a partly filled d or f shell, its levels are less sure, since its starting structures and spins come from semilocal functionals, and a hybrid too can misplace such a shell.", "These further numbers aren't settled. A state at a charge of +1 isn't counted, since a carrier is held only weakly or loosely, and a distortion that wasn't calculated might trap it. If it is counted, then by HSE06's own states, at +2, +1, 0, −1, −2, −3 and −4, the uncounted state at a charge of +1 misses being stable by 0.25 eV. The energy of so spread a hole depends on the cell. At its one k-point, the perfect crystal's highest filled level lies 0.14 eV below the valence-band top, and the hole gains up to 0.10 eV by exchange with itself."], "on DD-RSH-CAM": ["Our DFT code then relaxed the perfect cell and seven of the defect's structures in DD-RSH-CAM, on the same lattice but without dispersion forces. The perfect cell's atoms hardly moved. The valence-band top is the perfect cell's highest level, moved by DD-RSH-CAM's step from its k-point to the true top, and the gap of 1.5 eV is DD-RSH-CAM's by our DFT code. DD-RSH-CAM's share of exact exchange falls from 100% at short range to 10% at long range, which is the inverse of the crystal's electronic permittivity, and is half way between at 0.4 Å.", "At each structure's end our DFT code searched for a lower electronic state, with the net spin free. The atoms were held in that search, so it can miss a state that is lower only once they have moved. At a charge of −2 it found a state 0.19 eV lower, with a net moment of 2.0 μB, which isn't counted, since a carrier is in a band or a wide orbital there, which gains too much by exchange with itself in so small a cell.", "With r²SCAN+rVV10, VASP also relaxed the states that are stable or nearly so in a larger supercell, of 128 atoms whose images lie 16.6 Å apart, and corrected them likewise. That changed their energies by −0.18 eV at +2, −0.01 eV at +1, +0.04 eV at 0, −0.02 eV at −1 and +0.11 eV at −2. In that cell they and the perfect crystal were last relaxed with four k-points in place of one, which by itself changed their energies by up to 0.07 eV, except that a state with a trapped or a widely spread carrier kept one, and takes that change from a state without it. DD-RSH-CAM wasn't run in that cell, and its energies at those charges are given the same changes. A still larger cell might move a level by up to as much again, either way. Any other charge takes the change of the nearest one that was repeated.", "As the Fermi level rises through the gap, the defect's charge goes from 0 to −1. (0/−1) isn't settled: at a charge of 0, a further hole may well be held like the one before it, but this method can't show by how much. It isn't known whether the defect can turn positive.", "Counting from the valence-band top, the study from r²SCAN+rVV10's energies, in HSE06's gap of 1.4 eV, has (+2/0) at 0.01 eV; (0/−1) at 0.19 eV. That puts (+2/0) 1.40 eV and (0/−1) 1.22 eV below HSE06's conduction-band bottom.", "At a charge of −1, with three unpaired electrons and 93% of the atoms' spin on one Co, it has 4 P at 2.44 Å, where In had 4 P at 2.55 Å.", "In DD-RSH-CAM some of the charge is in a band at a charge of +2, +1, 0, −3 and −4, so those are left out.", "The defect's own relaxation in DD-RSH-CAM gained 0.21 eV at −1 and 0.15 eV at −2.", "Where Co has a partly filled d or f shell, its levels are less sure, since its starting structures and spins come from semilocal functionals, and a hybrid too can misplace such a shell.", "These further numbers aren't settled. A state at a charge of 0 isn't counted, since some of the charge is in a band. If it is counted, then by DD-RSH-CAM's own states, at +2, +1, 0, −1, −2, −3 and −4, (0/−1) lies 0.19 eV above the valence-band top. The energy of so spread a hole depends on the cell. At its one k-point, the perfect crystal's highest filled level lies 0.14 eV below the valence-band top, and the hole gains up to 0.17 eV by exchange with itself."]}, "run_times": ["HSE06 single point, with a search for lower states, in our DFT code, 2 runs (54 atoms): 11 to 20 s each on one H200.", "HSE06 relaxation, with a search for lower states, in our DFT code, 6 runs (54 atoms): 13 to 43 s each on one H200.", "HSE06 band edges of the host in our DFT code (2 atoms): 5 s on 16 vCPUs (AMD EPYC).", "HSE06 relaxation, with a search for lower states, in our DFT code, 2 runs (54 atoms): 22 to 32 s each on one H100.", "DD-RSH-CAM single point, with a search for lower states, in our DFT code (54 atoms): 21 s on one H200.", "DD-RSH-CAM relaxation, with a search for lower states, in our DFT code, 5 runs (54 atoms): 11 to 124 s each on one H200.", "DD-RSH-CAM band edges of the host in our DFT code (2 atoms): 7 s on 16 vCPUs (AMD EPYC).", "DD-RSH-CAM relaxation, with a search for lower states, in our DFT code, 3 runs (54 atoms): 46 to 104 s each on one H100.", "HSE06 single point of a reference in our DFT code, 2 runs (1 to 2 atoms): 20 to 239 s each on 8 vCPUs (AMD EPYC).", "r²SCAN+rVV10 single point, with a search for lower states, in our DFT code, 4 runs (54 atoms): 47 to 116 s each on 8 vCPUs (AMD EPYC).", "r²SCAN+rVV10 single point of a reference in our DFT code, 2 runs (1 to 2 atoms): 5 to 22 s each on 8 vCPUs (AMD EPYC)."]}